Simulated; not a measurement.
{"formula": "PbCrOsO6", "space_group": "P312", "property": "Bader charges", "method": {"name": "r²SCAN, with Bader's analysis of the density", "program": "our DFT code", "known_error": "In our tests on over 100 crystals, our DFT code's and VASP's mean charges of an element differed by 0.01 e in the median, and by about 0.3 e at most, in perchlorates, where our DFT code's match a calculation with all the electrons."}, "notes": ["A Bader charge is not an oxidation state: in a salt it's usually smaller, and in an alloy it also counts how the atoms share the space.", "Our own script averages the atoms' charges, and gives any maximum of the density on a bond between two like atoms of a non-metal or metalloid to those atoms.", "The values leave out spin–orbit coupling.", "The remaining notes are on the crystal's structure and ground state.", "The ground state's two gaps alone don't show whether spin–orbit coupling has inverted the bands.", "The magnetic orders were compared without spin–orbit coupling, which is strong on Os, and can change which is lowest.", "r²SCAN can choose the wrong magnetic order, or give one to a crystal that really has none."], "caution": "The crystal's structure or ground state is in some doubt; see the notes after the results.", "values": {"mean_charges_e": {"Pb": 1.61, "Cr": 1.97, "Os": 2.62, "O": -1.03}, "mean_basin_volumes_Å3": {"Pb": 20.7, "Cr": 7.2, "Os": 9.9, "O": 13.4}}, "structure": {"cell": {"a": 5.142, "c": 5.17}, "sites": [["Pb", "1a", 0, 0, 0], ["Cr", "1d", "1/3", "2/3", 0.5], ["Os", "1f", "2/3", "1/3", 0.5], ["O", "6l", 0.3895, 0.0042, 0.7055]], "relaxed_in": "r²SCAN", "starting_structure": "a calculated one from the Alexandria database"}, "ground_state": {"method": "r²SCAN", "program": "our DFT code", "energy_above_hull_meV_per_atom": 53, "magnetic_order": "antiferromagnetic"}, "notes_on_the_results": {"notes": ["The remaining notes are on the crystal's structure and ground state.", "Without a U, the gap in r²SCAN of a compound with moments on an open d shell can be several times too narrow."]}, "run_times": {"this_property": ["Our DFT code, r²SCAN single point with Bader charges (18 atoms, 500 k-points, spin-polarised): 35 s on 16 vCPUs (Intel Xeon)."]}}